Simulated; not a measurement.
{"fragment": "OOH", "formula": "HO2", "face": "Rh(111)", "about": "Part of a network of reactions for the thermal atomic layer deposition of Rh on itself. The slab was cut from the crystal at rev-vdW-DF2's lattice (a = 3.811 Å), and is 6.6 Å thick, with its lowest 50% of atoms held. In rev-vdW-DF2's tests of this slab with Cl, CO and an adatom, a finer k-mesh than the energies' moved an energy of adsorption by up to 0.01 eV (0.6%), a wider cell (where the site was the same) by 0.04 eV (2.1%), and more held layers by 0.06 eV (3.0%), where the percentages are of those energies' mean size. The clean slab has no moment in rev-vdW-DF2, but r²SCAN+rVV10 has a magnetic state that is 3 meV an atom lower, which isn't used.", "method": "Plane-wave PAW DFT. rev-vdW-DF2 made the structures and vibrations, from starts that learned potentials proposed, and r²SCAN+rVV10, optB88-vdW and RPBE are single points on those structures. optB88-vdW is close kin to rev-vdW-DF2, so their agreement shows little, and RPBE has no dispersion, so it binds large fragments too weakly. A star marks what is adsorbed. Each fragment is alone in its cell on a clean face, where a film that grows is crowded and rough. Energies are electronic, with no zero-point energy unless they say so. The slab is Rh64, with its lowest 32 atoms held, in a cell of 1.01 nm² by 22.5 Å, with a dipole correction. Its k-mesh is 2×2 shifted for structures and 3×3 shifted for energies, which are extrapolated from a Gaussian smearing of 0.2 eV. Each energy had a search for lower electronic states. rev-vdW-DF2's also tested for a magnet, and the other methods have spin only where it found one. Free molecules and solids were relaxed in rev-vdW-DF2 too, in cells and meshes of their own, and each method has one cutoff for them and the slab. Atoms count as bonded within 1.22 times the sum of their covalent radii plus 0.1 Å, and hollows of different stacking aren't told apart. Wavenumbers are with the slab held still, so by the reduced mass the stretch of a bond to one of its atoms is too low, by up to about half where that atom is much the lighter.", "search": "The learned potential PET-MAD relaxed 40 starts, which were made by docking it at random sites. It then tried 16 changes to the lowest. Another learned potential relaxed 96 more starts. DFT relaxed 4 of the proposed structures.", "known_errors": ["Against 9 binding energies of H, O and small molecules on Ru, Rh and Ir, derived from measurements, the mean absolute error was 0.33 eV (29% of the mean size) in rev-vdW-DF2, 0.49 (43%) in r²SCAN+rVV10, 0.33 (29%) in optB88-vdW and 0.29 (25%) in RPBE. In rev-vdW-DF2, all of them were too strong. RPBE's error is mostly that of NH₃ and two alkanes, which it binds too weakly or not at all. In rev-vdW-DF2, 7 differences between them of over 0.2 eV (0.61 on average) were 25% off, and 100% had the right sign. So rev-vdW-DF2 missed our pass mark (0.2 eV and 25%, with differences under 50% off and 85% right in sign). Trends between faces are barely tested. No measured case had a halogen, a precursor or a large ligand, or was on Mo or a compound.", "A random 75 early fragments were searched again, about three times as hard and from another seed. In rev-vdW-DF2 that found a state over 0.1 eV lower (3% of a mean formation energy) in 6 of them, by at most 0.8 eV. The larger ones among them had had about 50 to 65 starts on PET-MAD, where later ones have 112."], "first_starts_that_became_something_else_on_PET-MAD": {"OH* + O*": 28}, "formation_energy_eV": {"reaction": "2 H2O(g) → OOH* + 1.5 H2(g)", "rev-vdW-DF2": 3.07, "r²SCAN+rVV10": 3.22, "optB88-vdW": 2.96, "RPBE": 3.69, "range": "0.73 eV, 23% of their mean size (0.26 eV without RPBE)", "signs": "agree"}, "in_rev-vdW-DF2": {"bonded": "O to 3 Rh", "bonds_to_the_slab_Å": {"O1–Rh(s)": [2.05, 2.05, 2.06]}, "own_bonds_Å": {"O2–H3": 0.98}, "bader_charge_e": -0.66, "bader_charges_e": {"O1": -0.57, "O2": -0.62, "H3": 0.53}, "work_function_eV": {"clean": 5.43, "with_it": 5.59}, "d_band_centre_of_the_bonded_atoms_when_clean_eV": -1.77, "largest_move_of_a_slab_atom_Å": 0.08, "wavenumbers_cm-1": "14 56 83 170 294 334 354 995 3609", "structure_Å": "O1 0.00 0.00 1.35; O2 0.17 0.11 3.03; H3 -0.70 -0.28 3.25; Rh(s) 0.01 -1.61 0.06; Rh(s) -1.38 0.79 0.06; Rh(s) 1.39 0.78 0.05"}, "doubts": ["Some of these results are doubtful; see the notes after them."], "notes_on_the_results": {"doubts": ["In DFT 3 of its 4 starts didn't stay whole, and the lowest of those became OH* + O*, so this minimum may be a high and short-lived one, whose energy is no guide to how strongly the face binds it."]}, "run_times": ["a search for a fragment's poses with the learned potential PET-MAD (67 atoms): 248 s on 16 vCPUs (AMD EPYC).", "relaxations with a learned potential, and not DFT (67 atoms): 25 s on one shared H100.", "rev-vdW-DF2 relaxation of a slab, 5 runs (64 to 67 atoms): 27 to 253 s each on 16 vCPUs (AMD EPYC).", "rev-vdW-DF2 single point on a slab, with a search for lower electronic states, 3 runs (64 to 67 atoms): 21 to 329 s each on 16 vCPUs (AMD EPYC).", "r²SCAN+rVV10 single point on a slab, with a search for lower electronic states, 2 runs (64 to 67 atoms): 103 to 167 s each on 16 vCPUs (AMD EPYC).", "optB88-vdW single point on a slab, with a search for lower electronic states, 2 runs (64 to 67 atoms): 43 to 58 s each on 16 vCPUs (AMD EPYC).", "RPBE single point on a slab, with a search for lower electronic states, 2 runs (64 to 67 atoms): 26 to 32 s each on 16 vCPUs (AMD EPYC).", "rev-vdW-DF2 force constants of an adsorbate by finite differences in the DFT code (67 atoms): 197 s on 16 vCPUs (AMD EPYC)."]}